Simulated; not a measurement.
{"material": "amorphous SiO₂/largely crystalline HfO₂ with an oxide layer of 75% Dy and 25% Ti", "family": "dipole layers between amorphous silica and largely crystalline hafnia", "design": {"dopant": "Dy", "codopant": "Ti", "share": 25}, "added_cations_1e14_per_cm2": {"Dy": 5.44, "Ti": 1.81}, "method": "Learned potentials made this structure. NEP89 quenched the two films, and PET-MAD relaxed them, and then, with every mass set to 25 u, melted the middle of the stack at 5000 K, held it at 3200 K for 4.5 ps, cooled it to 1400 K in 9 ps and then to 100 K, and relaxed it. r²SCAN in our DFT code at 500 eV (PAW, Γ point, dipole correction) then relaxed it for up to 12 steps, towards 0.12 eV/Å. Atoms tagged 0 stayed where the potentials put them, and those tagged 2 moved as one body. The undoped stacks' and crystalline oxides' values were calculated beforehand in our DFT code, with the same PAW files. A threshold shift is the vacuum step of a blank, which is the same stack with a layer of HfO₂, less this stack's. The learned potential is poor for open 4f shells, so it melted Y in place of Dy, and only the DFT relaxation tells the two apart. There Dy is trivalent, with its 4f electrons held in the core, so their levels are left out of the gap.", "check_against_measurements": "This method missed its check: for six elements, differences between mean shifts were 0.32 V off, where 0.25 was allowed and predicting no change gives 0.44. That supports a large change's direction, and not its size. The other quantities are unchecked. Measured with Dy alone, in other stacks: about −0.25 V from a 1 nm cap, of which an unknown share reached the interface (Van Elshocht et al., Journal of Vacuum Science and Technology B 27, 209, 2009). Measured with Ti alone, in other stacks: about +0.25 V for 1 nm of its oxide (Maeng et al., Applied Physics Letters 96, 082905, 2010).", "limits": "There is no silicon channel, gate metal or fixed charge, and the layer was put at the interface by hand. The potentials have no explicit long-range electrostatics. PET-MAD's energies favour large dipoles more than r²SCAN's do, so it probably exaggerates differences between layers. The slab's free faces can set its gap. The melt's height is fixed by an assumed volume for each oxide, which the added thickness mostly repeats.", "note": "This is one small glass. Its step scatters from glass to glass by 0.6 to 1.2 V, depending on the layer, so only the mean of many is a prediction. A state's shares are as our DFT code divides it among the atoms, and another division would give other shares.", "caution": "Some of these results are doubtful; see the notes after them.", "zero_of_the_shifts": "The blank only adds HfO₂ to HfO₂, which should shift nothing, yet its vacuum step lies 0.26 ± 0.05 V from that of the stack with no layer, for an unknown cause. So the zero of these shifts is unsure by about that much, and those from the blank were mostly more negative than the measured ones. This layer's mean shift is negative from the blank and positive from the stack with no layer, so the calculation doesn't show which way it moves a threshold.", "threshold_shift_of_all_cells_V": {"mean": -0.188, "standard_error": 0.069, "cells": 127, "mean_from_the_stack_with_no_layer": 0.077}, "r2SCAN": {"vacuum_step_hafnia_less_silica_eV": -1.799, "slab_gap_eV": 3.481, "highest_filled_state_shares": {"O": 0.96, "Si": 0.0, "Hf": 0.04, "Dy": 0.0, "Ti": 0.0}, "lowest_empty_state_shares": {"O": 0.25, "Si": 0.0, "Hf": 0.07, "Dy": 0.01, "Ti": 0.67}, "threshold_shift_V": -0.026, "largest_force_left_eV_per_angstrom": 0.086, "dopants": {"Dy": {"effective_coordination_number": 5.71, "oxygen_bond_angstrom": 2.268, "share_of_its_oxygens_on_Si": 0.1, "share_of_its_oxygens_on_Hf": 0.83}, "Ti": {"effective_coordination_number": 4.11, "oxygen_bond_angstrom": 1.857, "share_of_its_oxygens_on_Si": 0.11, "share_of_its_oxygens_on_Hf": 0.67}}, "Si_O_Si_bridges": 44, "oxygens_on_one_Si": 8, "O_O_bonds": 0}, "structure_from_the_learned_potentials": {"cell_angstrom": [10.5, 10.5, 29.0], "elements": "O Si O O O O O O Si Si O O O Si O O O Si O O Si O O O Si Si O Si Si Si Si O O O O O O Si Si O Si O Si O O O O O Si Si O O O Si O O O Si O O Si O Si O O Si Si O O O O O Hf O O O Hf O O O O O O O O O Hf O Hf O O O O O O O Hf O O O O O Hf O Hf O O O Hf O Hf Hf Hf O O O Hf O Hf Hf O O O Hf Hf O Hf O Hf O O Hf O O O Hf O Hf Hf Hf O Hf O O O O O Dy O Ti O O O Dy O Dy Ti Dy O O Dy Dy O O O", "tags": "110000110001111101010001101100011000100010010101110001001001010101101000212111222211222212122122111221111212222212121111211221222122111112122111111111111111111111111", "positions_angstrom": [[3.303, 2.084, 13.495], [0.665, 1.291, 9.22], [7.84, 9.416, 5.6], [8.157, 5.403, 7.389], [1.144, 0.239, 5.847], [3.814, 4.537, 5.587], [4.674, 9.821, 9.969], [6.78, 0.892, 9.638], [5.002, 1.686, 6.122], [2.759, 5.348, 6.55], [5.724, 2.92, 5.376], [4.004, 4.216, 12.171], [5.119, 2.884, 10.096], [5.194, 4.211, 11.033], [6.765, 4.255, 11.567], [9.541, 1.984, 12.587], [7.448, 3.324, 8.898], [8.166, 5.077, 11.224], [1.737, 1.59, 7.969], [9.63, 2.117, 15.582], [8.158, 5.497, 5.762], [0.932, 2.723, 5.649], [3.029, 6.828, 5.968], [8.916, 5.122, 9.77], [1.208, 9.327, 10.818], [9.995, 9.21, 8.652], [10.316, 8.716, 10.186], [10.37, 3.055, 11.701], [6.322, 9.556, 6.166], [4.019, 7.942, 6.584], [8.679, 4.283, 8.44], [5.117, 5.474, 9.97], [0.995, 9.537, 12.417], [1.177, 5.092, 6.449], [6.14, 9.698, 7.784], [0.122, 8.522, 5.604], [9.102, 10.11, 13.732], [4.744, 5.787, 8.446], [5.435, 4.437, 5.831], [9.903, 0.354, 8.702], [4.045, 8.878, 11.137], [5.652, 0.36, 5.506], [0.051, 3.935, 6.227], [6.992, 8.055, 17.937], [9.838, 3.474, 7.621], [1.412, 3.34, 12.11], [8.956, 8.503, 7.64], [1.493, 0.323, 10.247], [0.117, 9.613, 13.77], [6.203, 2.281, 9.037], [4.578, 7.365, 8.021], [5.369, 8.294, 5.752], [9.338, 4.465, 5.273], [6.736, 7.894, 11.484], [8.583, 6.984, 5.362], [2.973, 9.179, 6.493], [0.036, 2.52, 10.125], [1.333, 9.26, 6.451], [5.412, 1.902, 7.668], [9.424, 4.396, 12.019], [9.041, 8.372, 6.018], [7.108, 8.815, 10.163], [1.845, 1.586, 6.349], [7.722, 6.599, 11.484], [5.596, 4.886, 7.393], [2.715, 3.564, 13.09], [6.185, 9.905, 9.382], [3.397, 1.702, 5.94], [2.54, 8.411, 10.671], [3.217, 5.222, 8.133], [0.969, 8.95, 8.007], [6.674, 5.241, 5.132], [6.588, 7.786, 23.441], [4.264, 6.089, 20.283], [0.044, 6.048, 23.815], [1.585, 6.007, 20.08], [8.376, 1.589, 14.169], [9.755, 0.898, 18.142], [2.486, 9.544, 23.862], [5.291, 9.536, 23.811], [2.804, 4.289, 22.038], [0.085, 4.3, 21.851], [4.28, 7.648, 18.188], [1.2, 9.819, 16.932], [2.487, 6.038, 23.856], [8.06, 0.79, 22.05], [6.586, 0.787, 23.438], [7.732, 9.54, 23.868], [0.353, 4.297, 19.68], [0.091, 0.791, 21.855], [6.746, 6.008, 19.634], [0.036, 2.551, 23.805], [2.81, 0.789, 22.047], [6.755, 5.825, 15.971], [5.341, 7.781, 21.853], [8.063, 7.794, 22.057], [0.408, 0.753, 19.86], [4.271, 2.566, 20.153], [7.053, 2.94, 15.006], [5.334, 4.286, 21.845], [2.48, 2.543, 23.857], [1.536, 2.089, 16.693], [8.286, 2.459, 18.558], [9.438, 9.613, 20.19], [5.685, 7.818, 19.654], [0.093, 7.805, 21.862], [9.601, 4.0, 18.073], [8.057, 4.295, 22.045], [3.925, 6.038, 22.328], [7.728, 2.54, 23.856], [9.175, 6.044, 22.341], [1.337, 4.292, 23.435], [5.551, 0.775, 19.753], [5.34, 0.782, 21.85], [4.258, 9.554, 20.145], [5.29, 6.032, 23.807], [8.249, 9.538, 18.434], [4.394, 4.612, 18.269], [0.404, 7.696, 19.814], [0.132, 7.987, 16.546], [5.285, 2.539, 23.804], [9.979, 6.106, 16.286], [9.566, 7.847, 18.342], [1.342, 7.794, 23.445], [1.337, 0.793, 23.439], [6.769, 9.605, 19.91], [3.926, 9.539, 22.334], [7.732, 6.037, 23.866], [9.17, 2.544, 22.331], [6.807, 2.527, 19.94], [0.042, 9.552, 23.826], [3.921, 2.54, 22.327], [1.73, 4.587, 17.917], [1.462, 2.441, 19.6], [7.077, 0.817, 17.95], [3.033, 6.077, 18.651], [9.465, 2.529, 20.227], [6.582, 4.288, 23.433], [2.96, 0.235, 13.894], [9.179, 9.544, 22.346], [2.811, 7.792, 22.05], [5.673, 4.306, 19.78], [1.486, 9.575, 19.707], [9.569, 5.967, 20.139], [1.635, 7.492, 17.951], [0.985, 0.29, 14.547], [4.645, 3.084, 16.257], [3.06, 9.444, 18.104], [6.947, 0.272, 14.828], [0.346, 0.851, 16.415], [9.054, 9.353, 16.437], [3.854, 9.711, 12.506], [3.899, 10.305, 15.516], [7.607, 8.766, 14.814], [6.965, 8.572, 12.889], [0.587, 4.179, 16.016], [6.184, 4.143, 16.098], [5.511, 1.115, 16.174], [6.982, 3.894, 17.798], [0.227, 8.213, 14.539], [8.15, 6.022, 17.845], [3.178, 2.783, 18.111], [4.327, 0.804, 18.103], [5.103, 7.664, 11.359], [2.116, 4.3, 14.403]]}, "structure_after_r2SCAN": {"cell_angstrom": [10.5, 10.5, 29.0], "elements": "O Si O O O O O O Si Si O O O Si O O O Si O O Si O O O Si Si O Si Si Si Si O O O O O O Si Si O Si O Si O O O O O Si Si O O O Si O O O Si O O Si O Si O O Si Si O O O O O Hf O O O Hf O O O O O O O O O Hf O Hf O O O O O O O Hf O O O O O Hf O Hf O O O Hf O Hf Hf Hf O O O Hf O Hf Hf O O O Hf Hf O Hf O Hf O O Hf O O O Hf O Hf Hf Hf O Hf O O O O O Dy O Ti O O O Dy O Dy Ti Dy O O Dy Dy O O O", "tags": "110000110001111101010001101100011000100010010101110001001001010101101000212111222211222212122122111221111212222212121111211221222122111112122111111111111111111111111", "positions_angstrom": [[3.65, 2.186, 13.398], [0.709, 1.254, 9.215], [7.84, 9.416, 5.6], [8.157, 5.403, 7.389], [1.144, 0.239, 5.847], [3.814, 4.537, 5.587], [4.804, 9.802, 10.016], [6.849, 0.897, 9.612], [5.002, 1.686, 6.122], [2.759, 5.348, 6.55], [5.724, 2.92, 5.376], [4.228, 4.358, 12.138], [5.202, 2.909, 10.119], [5.375, 4.27, 10.99], [6.933, 4.309, 11.527], [9.93, 2.017, 12.64], [7.448, 3.324, 8.898], [8.343, 5.116, 11.225], [1.737, 1.59, 7.969], [10.323, 2.164, 15.651], [8.158, 5.497, 5.762], [0.932, 2.723, 5.649], [3.029, 6.828, 5.968], [9.005, 5.127, 9.74], [1.35, 9.246, 10.708], [9.995, 9.21, 8.652], [10.405, 8.664, 10.148], [10.631, 3.116, 11.681], [6.322, 9.556, 6.166], [4.019, 7.942, 6.584], [8.679, 4.283, 8.44], [5.225, 5.522, 9.94], [1.17, 9.453, 12.277], [1.177, 5.092, 6.449], [6.14, 9.698, 7.784], [0.122, 8.522, 5.604], [9.639, 10.039, 13.835], [4.744, 5.787, 8.446], [5.435, 4.437, 5.831], [9.903, 0.354, 8.702], [4.194, 8.838, 11.167], [5.652, 0.36, 5.506], [0.051, 3.935, 6.227], [7.8, 8.198, 17.873], [9.838, 3.474, 7.621], [1.666, 3.453, 12.083], [8.956, 8.503, 7.64], [1.586, 0.251, 10.148], [0.668, 9.583, 13.755], [6.226, 2.269, 9.024], [4.578, 7.365, 8.021], [5.369, 8.294, 5.752], [9.338, 4.465, 5.273], [6.956, 7.955, 11.576], [8.583, 6.984, 5.362], [2.973, 9.179, 6.493], [0.2, 2.517, 10.138], [1.333, 9.26, 6.451], [5.412, 1.902, 7.668], [9.618, 4.409, 11.975], [9.041, 8.372, 6.018], [7.257, 8.865, 10.213], [1.845, 1.586, 6.349], [7.929, 6.642, 11.522], [5.596, 4.886, 7.393], [3.008, 3.652, 13.02], [6.288, 9.896, 9.386], [3.397, 1.702, 5.94], [2.723, 8.358, 10.611], [3.217, 5.222, 8.133], [0.969, 8.95, 8.007], [6.674, 5.241, 5.132], [7.517, 7.936, 23.418], [5.13, 6.252, 20.245], [0.973, 6.197, 23.792], [2.456, 6.166, 20.072], [9.022, 1.528, 14.299], [10.557, 0.986, 18.144], [3.415, 9.693, 23.839], [6.22, 9.685, 23.788], [3.733, 4.438, 22.015], [1.014, 4.449, 21.828], [5.097, 7.797, 18.143], [1.99, 9.889, 16.83], [3.416, 6.188, 23.833], [8.989, 0.939, 22.027], [7.515, 0.936, 23.415], [8.661, 9.69, 23.845], [1.199, 4.458, 19.663], [1.02, 0.94, 21.831], [7.591, 6.157, 19.61], [0.965, 2.701, 23.782], [3.739, 0.938, 22.024], [7.534, 5.953, 15.932], [6.27, 7.93, 21.83], [8.992, 7.943, 22.034], [1.267, 0.901, 19.838], [5.145, 2.721, 20.122], [7.766, 2.958, 15.109], [6.263, 4.435, 21.822], [3.409, 2.692, 23.834], [2.289, 2.15, 16.699], [9.108, 2.588, 18.551], [10.332, 9.746, 20.175], [6.517, 7.967, 19.615], [1.022, 7.954, 21.839], [10.392, 4.136, 18.085], [8.986, 4.444, 22.022], [4.854, 6.187, 22.305], [8.656, 2.69, 23.833], [10.104, 6.193, 22.318], [2.266, 4.442, 23.412], [6.407, 0.908, 19.727], [6.269, 0.932, 21.827], [5.142, 9.69, 20.108], [6.218, 6.181, 23.784], [9.088, 9.667, 18.42], [5.207, 4.749, 18.251], [1.263, 7.857, 19.779], [0.902, 8.078, 16.53], [6.214, 2.688, 23.781], [10.701, 6.206, 16.32], [10.368, 7.977, 18.351], [2.271, 7.943, 23.422], [2.266, 0.942, 23.416], [7.645, 9.728, 19.894], [4.855, 9.689, 22.31], [8.661, 6.186, 23.843], [10.099, 2.693, 22.308], [7.676, 2.679, 19.946], [0.971, 9.701, 23.802], [4.85, 2.689, 22.304], [2.521, 4.723, 17.909], [2.313, 2.591, 19.588], [7.874, 0.962, 17.957], [3.864, 6.224, 18.625], [10.331, 2.658, 20.201], [7.511, 4.437, 23.41], [3.528, 0.367, 13.981], [10.108, 9.693, 22.322], [3.74, 7.941, 22.027], [6.518, 4.448, 19.747], [2.358, 9.747, 19.604], [10.448, 6.114, 20.118], [2.442, 7.612, 17.914], [1.552, 0.318, 14.451], [5.367, 3.27, 16.216], [3.885, 9.594, 17.985], [7.552, 0.252, 14.932], [1.08, 0.918, 16.417], [9.818, 9.44, 16.411], [3.994, 9.677, 12.543], [4.563, 10.501, 15.581], [8.149, 8.73, 14.891], [7.271, 8.59, 13.002], [1.238, 4.252, 16.086], [6.941, 4.268, 16.11], [6.226, 1.28, 16.204], [7.775, 4.035, 17.793], [0.988, 8.231, 14.542], [8.944, 6.154, 17.818], [3.969, 2.93, 18.103], [5.125, 0.961, 18.117], [5.321, 7.697, 11.474], [2.524, 4.386, 14.366]]}, "notes_on_the_results": {"known_limit": "Where our DFT code holds a lanthanide's 4f shell in the core, it uses pslibrary's PAW files with an added f projector. That projector was set by agreement with VASP, so a repeat in VASP isn't wholly independent. "}, "run_times": ["melt and quench of 2 cells with the learned potential PET-MAD, 64 runs (165 atoms): 1,990 to 5,839 s each on 4 vCPUs (AMD EPYC, Intel Xeon).", "r²SCAN relaxation in our DFT code, 128 runs (165 atoms): 114 to 1,464 s each on 16 vCPUs (AMD EPYC, Intel Xeon).", "HSE06 single point in our DFT code, 4 runs (165 atoms): 517 to 882 s each on 16 vCPUs (AMD EPYC)."]}